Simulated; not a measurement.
{"formula": "CaI2", "space_group": "P-3m1", "property": "the band gap in LAK, TASK, mTASK or HLE17, semilocal stand-ins for a hybrid", "method": {"name": "a meta-GGA made for gaps, starting from the crystal as relaxed in r²SCAN+rVV10", "program": "VASP 6.6.1", "settings": {"functional": "HLE17"}, "run_in": "HLE17", "in_general": "Each meta-GGA is self-consistent on the ground state's structure and magnetic order, without spin–orbit coupling. In our tests against measured gaps, mean errors for s–p semiconductors and wide-gap insulators were: TASK +0.1 and −0.5 eV, mTASK +0.4 and +0.5, LAK −0.2 and −2.4, HLE17 −0.3 and −1.7, and r²SCAN −0.6 and −2.5. All were low for oxides with empty d shells, and TASK averaged −0.7 in oxides and fluorides. VASP gives the levels, and our own scripts find the band edges. Any check in GPAW calls Libxc through a wrapper of our own for LAK and HLE17, and makes some of its PAW files afresh.", "caveats": ["HLE17's authors scaled its exchange and correlation empirically, partly to match semiconductors' measured band gaps, and this crystal may have been among those used."]}, "structure": {"cell": {"a": 4.468, "c": 6.973}, "sites": [["Ca", "1a", 0, 0, 0], ["I", "2d", "1/3", "2/3", 0.2541]], "relaxed_in": "r²SCAN+rVV10", "starting_structure": "a calculated one from the Materials Project"}, "values": {"band_gap_in_HLE17_in_eV": 4.15, "excess_of_the_least_direct_gap_over_the_band_gap_in_HLE17_in_eV": 0.54}, "notes_on_the_results": {"notes": ["Band gap in HLE17, by VASP, on the structure that r²SCAN+rVV10 gave: 4.15 eV, indirect, from Γ to M. The least direct gap is 4.69 eV, at a point near k = (0, 0.18, 0.06). Here k is in the reciprocal axes of the conventional cell.", "Band gap in r²SCAN+rVV10 itself, by our DFT code in the ground state: 3.90 eV, indirect, from Γ to M."]}, "run_times": {"this_calculation": ["VASP, HLE17 ground state and band-edge search (3 atoms, 100 k-points): 43 s on 16 vCPUs (Intel Xeon)."]}}